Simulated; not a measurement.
{"formula": "GeSe2", "space_group": "I-42d", "property": "a dopant's or impurity's charge states, levels and formation energy", "of": {"defect": "Ni on Ge's site"}, "series": ["Guests on Ge's site in GeSe2 (I-42d)", "Ni on Ge's site in different crystals"], "results": {"r²SCAN+rVV10": {"method": {"name": "r²SCAN+rVV10 supercell at one k-point, searched from several starting structures in PBEsol, corrected for its size, and set against HSE06's band edges, with the energies of the states that are stable or nearly so from a larger supercell of 96 atoms", "program": "VASP 6.6.1 for the supercells and the alignment of the band edges, and our DFT code for the host's permittivities, gap in HSE06 and competing phases, with our own scripts for the search, the relaxations and the size correction", "known_error": "As it's run here, against 45 measured levels of 3d metals on a site (19 in Si or Ge), this method was 0.21 eV off on average, or 17% of the gap (101% at worst), and mostly too high, where guessing mid-gap is 24% off. Any that it didn't find in the gap (8) count as at its edge. That missed our pass mark, since it often mistook the change from one guest to another. As it's run here, 30 levels of 3d metals were 0.19 eV from measured ones on average, or 22% of their mean depth, and mostly too high. Any that it didn't find in the gap (1) count as at its edge. The tests of the method as it's run here weren't blind: the calculation, and our rules for which values count, were refined after results on those cases had been seen, though nothing was fitted to them. With earlier builds and no larger supercell, a blind test passed our mark on 28 levels of Ti to Cu, nearly all in tetrahedral semiconductors, whose depths were 0.18 eV from measured ones on average (21% of the mean depth), though both in gaps of over 3.5 eV were 0.8 eV too high. Formation energies were checked only for 8 interstitial 3d metals in Si, and were 0.43 eV (16%) from measured ones on average, and mostly too low.", "formation_energies": "They are VASP's, all lowered by 0.01 eV, which is our DFT code's difference from it on single points at a charge of −1, each with its own elements. That is because VASP's PAW files here are lighter."}, "values": {"host_band_gap_in_HSE06_eV": 2.38, "stable_charges": [1, 0, -1, -2], "further_charges_may_be_stable": true, "transition_levels": [{"charges": "+1/0", "above_valence_band_eV": 0.18, "below_conduction_band_eV": 2.19}, {"charges": "0/-1", "above_valence_band_eV": 0.77, "below_conduction_band_eV": 1.61}, {"charges": "-1/-2", "above_valence_band_eV": 1.54, "below_conduction_band_eV": 0.83}], "formation_energy_with_fermi_level_at_valence_band_top_eV": {"+2": 1.7, "+1": 1.56, "0": 1.75, "-1": 2.52, "-2": 4.06, "-3": 6.8, "-4": 9.1}, "formation_energy_with_fermi_level_in_mid_gap_eV": 1.33, "growth_for_these_energies": {"favours_the_defect": "most", "chemical_potentials_from_elements_at_0_K_eV": {"Ni": -0.5, "Ge": -0.33}, "in_equilibrium_with": ["solid NiSe₂ from the Materials Project"]}, "unpaired_electrons": {"+1": null, "0": null, "-1": 3, "-2": 2}, "capture_of_a_carrier": {"charge_before": -2, "captures": "hole", "zero_phonon_line_eV": 1.54, "relaxation_energy_eV": 0.27, "mean_phonon_energy_meV": 21, "huang_rhys_factor": 12.6, "classical_barrier_to_nonradiative_capture_eV": 1.51, "emission_peak_if_radiative_eV": 1.27, "emission_width_at_300_K_eV": 0.29}}, "bader_charges": {"method": "Bader's partition of r²SCAN+rVV10's density in our DFT code, on VASP's structures and spins, in units of e. They are usually much smaller than formal charges.", "by_the_cell's_charge": {"+1": {"guest": 0.53, "atom_that_it_replaces": 1.01, "nearest_neighbours": [{"element": "Se", "count": 4, "mean_charge": -0.32, "in_the_perfect_crystal": -0.5}]}, "0": {"guest": 0.53, "atom_that_it_replaces": 1.01, "nearest_neighbours": [{"element": "Se", "count": 4, "mean_charge": -0.39, "in_the_perfect_crystal": -0.5}]}, "−1": {"guest": 0.61, "atom_that_it_replaces": 1.01, "nearest_neighbours": [{"element": "Se", "count": 4, "mean_charge": -0.5, "in_the_perfect_crystal": -0.5}]}, "−2": {"guest": 0.62, "atom_that_it_replaces": 1.01, "nearest_neighbours": [{"element": "Se", "count": 4, "mean_charge": -0.59, "in_the_perfect_crystal": -0.5}]}}}, "second_code": {"method": "Our DFT code repeated the stable states in r²SCAN+rVV10 as single points on VASP's structures and spins, with its own PAW files and its own energies of the elements. It then searched each for a lower electronic state, with the spin free and the atoms held. The structures, the band edges, any change in a larger supercell and any hydrogen-like estimate are taken from the first calculation, so those aren't checked.", "levels_above_valence_band": {"(+1/0)": {"VASP_eV": 0.18, "dft_eV": 0.17, "difference_as_percent_of_the_gap": -0.5}, "(0/−1)": {"VASP_eV": 0.77, "dft_eV": 0.75, "difference_as_percent_of_the_gap": -0.8}, "(−1/−2)": {"VASP_eV": 1.54, "dft_eV": 1.52, "difference_as_percent_of_the_gap": -0.8}}, "formation_energy_from_the_elements_in_mid_gap": {"VASP_eV": 1.17, "dft_eV": 1.16, "difference_as_percent": -0.6}, "search_by_charge": {"+1": "It found no state more than 0.05 eV lower.", "0": "It found no state more than 0.05 eV lower.", "−1": "It found no state more than 0.05 eV lower.", "−2": "It found no state more than 0.05 eV lower."}}}, "HSE06": {"method": {"name": "HSE06 supercell at one k-point, with the atoms relaxed from where r²SCAN+rVV10 left them after a search in PBEsol, and also from where the other hybrid did, and corrected for its size, with r²SCAN+rVV10's changes of energy in a larger supercell of 96 atoms", "program": "Our DFT code, after the semilocal runs in VASP 6.6.1, with our own scripts for the search, the relaxations and the size correction", "known_error": "As it's run here, against 45 measured levels of 3d metals on a site (19 in Si or Ge), this method was 0.18 eV off on average, or 16% of the gap (101% at worst), where guessing mid-gap is 24% off. Any that it didn't find in the gap (7) count as at its edge. That missed our pass mark, since it often mistook the change from one guest to another. As it's run here, 30 levels of 3d metals were 0.18 eV from measured ones on average, or 21% of their mean depth. Any that it didn't find in the gap (5) count as at its edge. The tests of the method as it's run here weren't blind: the calculation, and our rules for which values count, were refined after results on those cases had been seen, though nothing was fitted to them."}, "values": {"host_band_gap_eV": 2.44, "stable_charges": [1, 0, -1, -2], "further_charges_may_be_stable": true, "transition_levels": [{"charges": "+1/0", "above_valence_band_eV": 0.09, "below_conduction_band_eV": 2.35}, {"charges": "0/-1", "above_valence_band_eV": 0.47, "below_conduction_band_eV": 1.98}, {"charges": "-1/-2", "above_valence_band_eV": 1.2, "below_conduction_band_eV": 1.25}], "capture_of_a_carrier": {"charge_before": -1, "captures": "electron", "zero_phonon_line_eV": 1.25, "relaxation_energy_eV": 0.33, "mean_phonon_energy_meV": 23, "huang_rhys_factor": 14.1, "classical_barrier_to_nonradiative_capture_eV": 0.65, "emission_peak_if_radiative_eV": 0.92, "emission_width_at_300_K_eV": 0.32}}}, "DD-RSH-CAM": {"method": {"name": "DD-RSH-CAM supercell at one k-point, with the atoms relaxed from where r²SCAN+rVV10 left them after a search in PBEsol, and also from where the other hybrid did, and corrected for its size, with r²SCAN+rVV10's changes of energy in a larger supercell of 96 atoms", "program": "Our DFT code, after the semilocal runs in VASP 6.6.1, with our own scripts for the search, the relaxations and the size correction", "known_error": "As it's run here, against 42 measured levels of 3d metals on a site (19 in Si or Ge), this method was 0.23 eV off on average, or 19% of the gap (89% at worst), where guessing mid-gap is 24% off. Any that it didn't find in the gap (7) count as at its edge. That missed our pass mark, since it often mistook the change from one guest to another. It gave no value for 3 more. As it's run here, 27 levels of 3d metals were 0.44 eV from measured ones on average, or 51% of their mean depth. We count that as a miss. Any that it didn't find in the gap (7) count as at its edge. It gave no value for 3 more, which may be the harder ones. The tests of the method as it's run here weren't blind: the calculation, and our rules for which values count, were refined after results on those cases had been seen, though nothing was fitted to them."}, "values": {"host_band_gap_eV": 2.85, "stable_charges": [1, -1, -2], "further_charges_may_be_stable": true, "transition_levels": [{"charges": "+1/-1", "above_valence_band_eV": 0.52, "below_conduction_band_eV": 2.33}, {"charges": "-1/-2", "above_valence_band_eV": 1.15, "below_conduction_band_eV": 1.7}], "capture_of_a_carrier": {"charge_before": -1, "captures": "electron", "zero_phonon_line_eV": 1.7, "relaxation_energy_eV": 0.54, "mean_phonon_energy_meV": 20, "huang_rhys_factor": 26.6, "classical_barrier_to_nonradiative_capture_eV": 0.63, "emission_peak_if_radiative_eV": 1.16, "emission_width_at_300_K_eV": 0.4}}}}, "agreement": "The functionals r²SCAN+rVV10, HSE06 and DD-RSH-CAM agree that this defect can turn positive (a donor level) or negative (an acceptor level), but not on its charges: in r²SCAN+rVV10 and HSE06 it is stable at a charge of +1, 0, −1 and −2; in DD-RSH-CAM at +1, −1 and −2. A level counts here however deep it is, and needn't dope the crystal. Further charges may be stable in each. Of the levels that can be compared, (−1/−2) differs most: r²SCAN+rVV10, HSE06 and DD-RSH-CAM put it 65%, 49% and 40% of the way up their gaps, and differ by 25% of the gap. These results aren't independent: the hybrids start from r²SCAN+rVV10's structures and spins, or from each other's, and try no other charge, and r²SCAN+rVV10 takes HSE06's band edges. At a charge of +1 their spins differ, with a net moment of 3 μB in r²SCAN+rVV10, 1 μB in HSE06 and 1 μB in DD-RSH-CAM. At a charge of −1 their spins differ, with a net moment of 3 μB in r²SCAN+rVV10, 3 μB in HSE06 and 1 μB in DD-RSH-CAM.", "formation_energy_from_the_elements_in_mid_gap": {"about": "The guest comes from its element at 0 K, and any atom that it replaces returns to its own, so no compound limits their chemical potentials. The Fermi level is in the middle of HSE06's gap, and each method has its own lowest charge there. The elements have r²SCAN's structures and magnetic orders in each method, but for weak moments and moves worth under 0.05 eV, and any change that r²SCAN found in a larger supercell is added in each. Unless it's noted otherwise, the r²SCAN and rev-vdW-DF2 values are VASP's, shifted by our DFT code's difference from it on single points in r²SCAN. The HSE06 value comes from the same code and supercells as its levels, with no dispersion forces. The rev-vdW-DF2 value comes from single points in VASP on r²SCAN's structures and spins, at each charge within 0.5 eV of the lowest in r²SCAN. HSE06's and rev-vdW-DF2's formation energies haven't been checked against measurements. The charge in mid-gap is −1 in r²SCAN+rVV10, −2 in HSE06, −1 in rev-vdW-DF2. HSE06's value rests on elemental Ni, and a hybrid is poorly suited to a magnetic metal.", "r²SCAN+rVV10": {"program": "VASP, shifted towards our DFT code", "charge": -1, "energy_eV": 1.16}, "HSE06": {"program": "our DFT code", "charge": -2, "energy_eV": 1.0, "by_charge_with_fermi_level_at_valence_band_top_eV": {"+1": 1.69, "0": 1.78, "−1": 2.25, "−2": 3.44}}, "rev-vdW-DF2": {"program": "VASP, shifted towards our DFT code", "charge": -1, "energy_eV": 1.36}, "agreement": {"on_the_sign": "they agree", "spread_eV": 0.36, "spread_as_percent_of_the_mean_size": 31}}, "explaining_quantities": {"about": "These are for the first supercell, and the charges that came out stable, except those whose energy is only an estimate. Each functional relaxes from the last one's structure, and stops once it's predicted to gain under 8 meV more (16 in r²SCAN, after its first step), so distances may be a few hundredths of an Å off its own minimum, or still the last one's. One k-point can split bonds that should be equal, by as much as 6% for a soft centre in a narrow gap, and so a splitting of that size doesn't show a real distortion. A guest's move off its site may be false too. Orbitals are Kohn–Sham ones at the supercell's one k-point, which misses the band edges, and count from that functional's own valence-band top with no correction for the cell's charge, so they aren't transition levels. The nearest atoms needn't all be bonded.", "host_band_edges_on_r²SCAN+rVV10's_structure_with_the_mean_potentials_aligned": {"r²SCAN+rVV10": {"valence_band_top_eV": 0.0, "conduction_band_bottom_eV": 1.8}, "HSE06": {"valence_band_top_eV": -0.28, "conduction_band_bottom_eV": 2.09}}, "host_static_permittivity_in_r²SCAN_principal_values": [9.4, 9.4, 10.5], "r²SCAN+rVV10": {"moments_and_shares": "within VASP's atomic spheres", "nearest_atoms_of_the_replaced_atom_Å": {"Se": [2.37, 2.37, 2.37, 2.37]}, "by_charge": {"+1": {"is_settled": false, "nearest_atoms_Å": {"Se": [2.27, 2.28, 2.28, 2.29]}, "guest_off_its_site_Å": 0.03, "largest_move_of_a_host_atom_Å": 0.18, "the_cell's_moment_μB": 3, "moment_on_the_guest_μB": 0.98, "highest_filled_orbital": {"eV": -0.11, "percent_on_the_guest": 10}, "lowest_empty_orbital": {"eV": 0.07, "percent_on_the_guest": 21}}, "0": {"is_settled": false, "nearest_atoms_Å": {"Se": [2.27, 2.27, 2.27, 2.28]}, "guest_off_its_site_Å": 0.05, "largest_move_of_a_host_atom_Å": 0.19, "the_cell's_moment_μB": 2, "moment_on_the_guest_μB": 0.93, "highest_filled_orbital": {"eV": 0.04, "percent_on_the_guest": 19}, "lowest_empty_orbital": {"eV": 0.43, "percent_on_the_guest": 30}}, "-1": {"nearest_atoms_Å": {"Se": [2.3, 2.3, 2.3, 2.3]}, "guest_off_its_site_Å": 0.02, "largest_move_of_a_host_atom_Å": 0.1, "the_cell's_moment_μB": 3, "moment_on_the_guest_μB": 1.38, "highest_filled_orbital": {"eV": 0.34, "percent_on_the_guest": 23}, "lowest_empty_orbital": {"eV": 1.03, "percent_on_the_guest": 56}}, "-2": {"nearest_atoms_Å": {"Se": [2.36, 2.36, 2.37, 2.36]}, "guest_off_its_site_Å": 0.23, "largest_move_of_a_host_atom_Å": 0.2, "the_cell's_moment_μB": 2, "moment_on_the_guest_μB": 1.3, "highest_filled_orbital": {"eV": 0.69, "percent_on_the_guest": 46}, "lowest_empty_orbital": {"eV": 1.82, "percent_on_the_guest": 71}}}}, "HSE06": {"moments_and_shares": "Hirshfeld's and Voronoi's, in our DFT code", "nearest_atoms_of_the_replaced_atom_Å": {"Se": [2.36, 2.36, 2.36, 2.36]}, "by_charge": {"+1": {"nearest_atoms_Å": {"Se": [2.36, 2.39, 2.4, 2.41]}, "guest_off_its_site_Å": 0.73, "largest_move_of_a_host_atom_Å": 0.53, "the_cell's_moment_μB": 1, "moment_on_the_guest_μB": 1.43, "highest_filled_orbital": {"eV": -0.14, "percent_on_the_guest": 4}, "lowest_empty_orbital": {"eV": 0.73, "percent_on_the_guest": 7}}, "0": {"nearest_atoms_Å": {"Se": [2.28, 2.28, 2.29, 2.29]}, "guest_off_its_site_Å": 0.04, "largest_move_of_a_host_atom_Å": 0.17, "the_cell's_moment_μB": 2, "moment_on_the_guest_μB": 1.24, "highest_filled_orbital": {"eV": -0.06, "percent_on_the_guest": 5}, "lowest_empty_orbital": {"eV": 0.6, "percent_on_the_guest": 15}}, "-1": {"nearest_atoms_Å": {"Se": [2.32, 2.32, 2.32, 2.32]}, "guest_off_its_site_Å": 0.01, "largest_move_of_a_host_atom_Å": 0.08, "the_cell's_moment_μB": 3, "moment_on_the_guest_μB": 1.58, "highest_filled_orbital": {"eV": 0.14, "percent_on_the_guest": 8}, "lowest_empty_orbital": {"eV": 1.68, "percent_on_the_guest": 46}}, "-2": {"nearest_atoms_Å": {"Se": [2.39, 2.39, 2.4, 2.4]}, "guest_off_its_site_Å": 0.22, "largest_move_of_a_host_atom_Å": 0.22, "the_cell's_moment_μB": 2, "moment_on_the_guest_μB": 1.54, "highest_filled_orbital": {"eV": 0.43, "percent_on_the_guest": 10}, "lowest_empty_orbital": {"eV": 2.81, "percent_on_the_guest": 16}}}}, "DD-RSH-CAM": {"moments_and_shares": "Hirshfeld's and Voronoi's, in our DFT code", "nearest_atoms_of_the_replaced_atom_Å": {"Se": [2.36, 2.36, 2.36, 2.36]}, "by_charge": {"+1": {"nearest_atoms_Å": {"Se": [2.47, 2.48, 2.48, 2.48]}, "guest_off_its_site_Å": 0.72, "largest_move_of_a_host_atom_Å": 0.46, "the_cell's_moment_μB": 1, "moment_on_the_guest_μB": 1.83, "highest_filled_orbital": {"eV": -0.15, "percent_on_the_guest": 1}, "lowest_empty_orbital": {"eV": 1.17, "percent_on_the_guest": 3}}, "-1": {"nearest_atoms_Å": {"Se": [2.4, 2.4, 2.47, 2.48]}, "guest_off_its_site_Å": 0.47, "largest_move_of_a_host_atom_Å": 0.27, "the_cell's_moment_μB": 1, "moment_on_the_guest_μB": 1.83, "highest_filled_orbital": {"eV": 0.18, "percent_on_the_guest": 3}, "lowest_empty_orbital": {"eV": 1.36, "percent_on_the_guest": 2}}, "-2": {"nearest_atoms_Å": {"Se": [2.44, 2.45, 2.46, 2.46]}, "guest_off_its_site_Å": 0.16, "largest_move_of_a_host_atom_Å": 0.22, "the_cell's_moment_μB": 2, "moment_on_the_guest_μB": 1.85, "highest_filled_orbital": {"eV": 0.29, "percent_on_the_guest": 4}, "lowest_empty_orbital": {"eV": 3.27, "percent_on_the_guest": 0}}}}}, "structure": {"host": {"relaxed_in": "r²SCAN+rVV10", "relaxed_by": "our DFT code", "cell": {"a": 5.793, "c": 9.642}, "sites": [["Ge", "4a", 0, 0, 0], ["Se", "8d", 0.2477, 0.25, 0.125]], "starting_structure": "a calculated one from the Materials Project"}, "defect_in_r²SCAN+rVV10": {"supercell_vectors_Å": [[-11.586, 0.0, 0.0], [0.0, -11.586, 0.0], [-5.793, -5.793, 9.642]], "the_16_nearest_atoms_from_the_guest_by_charge_Å": {"+1, not settled": [["Se", 1.48, -1.39, -1.03], ["Se", 1.4, 1.43, 1.09], ["Se", -1.4, -1.46, 1.06], ["Se", -1.44, 1.42, -1.07], ["Ge", 0.01, 2.87, 2.41], ["Ge", 2.91, 0.01, -2.36], ["Ge", -2.9, 0.05, -2.37], ["Ge", -0.03, -2.89, 2.4], ["Se", -1.46, -1.41, -3.58], ["Se", 1.42, -1.43, 3.6], ["Se", 1.45, 1.43, -3.59], ["Se", -1.41, 1.42, 3.65], ["Se", -4.33, -1.42, -1.17], ["Se", -1.44, 4.32, 1.22], ["Se", -1.41, -4.34, -1.2], ["Se", 1.44, 4.34, -1.18]], "0, not settled": [["Se", 1.48, -1.38, -1.01], ["Se", -1.4, -1.44, 1.06], ["Se", -1.42, 1.42, -1.06], ["Se", 1.39, 1.45, 1.07], ["Ge", 2.9, 0.01, -2.31], ["Ge", -2.88, 0.06, -2.34], ["Ge", 0.01, 2.86, 2.38], ["Ge", -0.02, -2.87, 2.37], ["Se", -1.46, -1.42, -3.55], ["Se", 1.46, 1.45, -3.55], ["Se", 1.45, -1.43, 3.57], ["Se", -1.43, 1.44, 3.63], ["Se", -4.33, -1.42, -1.17], ["Se", 1.44, 4.35, -1.19], ["Se", -1.42, -4.35, -1.2], ["Se", -4.32, 1.44, 1.29]], "-1": [["Se", -1.41, 1.42, -1.13], ["Se", 1.39, 1.43, 1.14], ["Se", -1.43, -1.4, 1.14], ["Se", 1.44, -1.39, -1.13], ["Ge", -0.07, -2.84, 2.37], ["Ge", 2.87, -0.03, -2.37], ["Ge", -2.86, 0.07, -2.37], ["Ge", 0.04, 2.87, 2.38], ["Se", 1.45, -1.43, 3.57], ["Se", 1.45, 1.47, -3.57], ["Se", -1.46, -1.44, -3.57], ["Se", -1.45, 1.46, 3.6], ["Se", 1.4, -4.33, 1.23], ["Se", -4.34, -1.41, -1.22], ["Se", -1.45, -4.34, -1.2], ["Se", 4.36, -1.43, 1.21]], "-2": [["Se", -1.58, 1.5, -0.9], ["Se", 1.61, -1.49, -0.86], ["Se", 1.38, 1.38, 1.33], ["Se", -1.4, -1.39, 1.31], ["Ge", -2.88, 0.11, -2.17], ["Ge", 2.91, -0.11, -2.15], ["Ge", -0.09, -2.81, 2.53], ["Ge", 0.08, 2.83, 2.55], ["Se", 1.49, 1.43, -3.32], ["Se", -1.47, -1.43, -3.35], ["Se", 1.47, -1.44, 3.73], ["Se", -1.45, 1.45, 3.77], ["Se", 1.45, 4.36, -0.98], ["Se", -4.35, -1.41, -1.04], ["Se", -1.44, -4.36, -0.99], ["Se", 4.39, 1.42, -1.04]]}}}, "notes": {"on all the methods": ["Charges from +2 to −4 were calculated, in a supercell of 48 atoms whose images lie 11.6 Å apart. There, at one mean-value k-point, away from Γ, VASP relaxed 81 defect structures with PBEsol, and then, with r²SCAN+rVV10, the best at each charge that the defect held. A relaxation stops, often at its first step in the second functional, once it is predicted to gain under 4 meV more in the first or 8 meV in the second (16 after its first step), and that gain is counted. One that runs out of steps may have up to 50 meV left. The size correction (after Kumagai and Oba) uses a static permittivity of 9.4 to 10.5 by axis. Of the structures in PBEsol, 44 began from random distortions, at charges of +2, +1, 0, −1, −2, −3 and −4, and eleven of these came to no usable end. Where PBEsol left other forms near the best there, the lowest few were relaxed in r²SCAN+rVV10 too. Last, two in PBEsol began from the best structure of a nearby charge. That stage found no clearly lower state that is counted.", "The search was cut short on the side of more negative charges, so one that isn't counted may be stable near the conduction band.", "Only the nearest neighbours are listed, so longer bonds may be left out.", "Every value leaves out spin–orbit coupling, which in r²SCAN+rVV10 narrows the host's gap by 0.06 eV (4%).", "The host was relaxed with its symmetry kept. On a coarser k-mesh that both codes took, VASP's gap with the supercell's PAW files differs from our DFT code's in HSE06 by +0.000 eV (+0.0%), and in DD-RSH-CAM by −0.019 eV (−0.7%).", "DD-RSH-CAM's share of exact exchange comes from the electronic permittivity in r²SCAN, and wasn't made self-consistent. Fitted to the screening in the random-phase approximation on r²SCAN's bands, its inverse range is 1.19 Å⁻¹.", "The search can still miss a lower structure. In 91 settled defects of a random sample, twelve further random starting structures at each charge that they held lowered the least energy at some Fermi level by over 0.1 eV in 11, in r²SCAN's first supercell. The median of those falls was 0.4 eV (17% of the gap), and the largest 1.9 eV. Counting unstable charges too, 27 of 424 states fell by over 0.1 eV. This record's values include no such further random structures.", "To scale any error here, 0.1 eV is 4.2% of this crystal's gap in HSE06. The tests and other runs of ours that the methods' notes cite mostly used earlier builds of the programs."], "on r²SCAN+rVV10": ["Aligned by the mean electrostatic potential, HSE06's valence-band top lies 0.28 eV below r²SCAN+rVV10's, and its conduction-band bottom 0.29 eV above r²SCAN+rVV10's, whose gap is 1.80 eV with the supercell's settings. Unless it is said below, a deep level stays put while those edges move, so its depth changes by that edge's shift.", "With r²SCAN+rVV10, VASP also relaxed the states that are stable or nearly so in a larger supercell, of 96 atoms whose images lie 15.1 Å apart, and corrected them likewise. That changed their energies by −0.03 eV at +2, 0.00 eV at +1, −0.01 eV at 0, −0.01 eV at −1, −0.04 eV at −2 and +0.05 eV at −4. The results include those changes, while the structures and the relaxation that follows a capture are the first cell's. Any other charge takes the change of the nearest one that was repeated. Counting from the valence-band top, the first cell alone gave (+1/0) at 0.19 eV; (0/−1) at 0.78 eV; (−1/−2) at 1.57 eV.", "At a charge of −2, with two unpaired electrons and 76% of the atoms' spin on one Ni, it has 4 Se at 2.36 Å, where Ge had 4 Se at 2.37 Å. At a charge of −1, with three unpaired electrons and 58% of the atoms' spin on one Ni, it has 4 Se at 2.30 Å, where Ge had 4 Se at 2.37 Å. At a charge of 0, with two unpaired electrons and 57% of the atoms' spin on one Ni, it has 4 Se at 2.27 Å, where Ge had 4 Se at 2.37 Å. At a charge of +1, with three unpaired electrons and 41% of the atoms' spin on one Ni, it has 4 Se at 2.28 Å, where Ge had 4 Se at 2.37 Å.", "At a charge of −2 the defect can capture a hole from the valence-band top, which frees 1.54 eV. The atoms then move, by 3.6 amu^½ Å in mass-weighted distance, and give 0.27 eV to phonons, so the emission peaks at 1.27 eV. Of that relaxation, 0.07 eV is the correction for the cell's size, mostly for the ions' polarisation beyond it. The motion and its forces are only those within the cell. By the forces that set off that motion, the phonons' mean energy is 21 meV, and so the Huang–Rhys factor is 13. That makes the band 0.18 eV wide at half its height in the cold, and 0.29 eV at 300 K. The two states' parabolas cross 1.5 eV up, which is the classical barrier to capture without light. Any error in HSE06's gap passes into these energies. Stiff modes rule the phonons' mean energy, so the Huang–Rhys factor is a lower bound. This isn't the light of a transition within Ni's own d or f shells, which wasn't calculated. In our tests of an earlier version of this method in GaN, emission peaks were 0.15 to 0.9 eV too low, or 4 to 26% of its gap.", "At a charge of −4 at least one starting structure didn't settle, or moved atoms too far out for this cell, and is left out. Where Ni has a partly filled d or f shell, its levels are less sure, since r²SCAN misplaces such a shell. The spin isn't settled, since in the first supercell, with one unpaired electron the charge of +1 lies only about 0.01 eV higher than with three; and with four unpaired electrons the charge of 0 lies only about 0.11 eV higher than with two. At a charge of −4 the search's last stage found a form 0.2 eV lower in PBEsol. It isn't counted, since it moved atoms too far out for this cell, may have distorted the crystal as a whole, or didn't settle in r²SCAN+rVV10, so such a state isn't ruled out, and the energy and levels at that charge may be off by as much.", "With the Fermi level less than 0.35 eV below the conduction-band bottom its energy is below zero, so it would form until it had pushed the Fermi level back.", "At a charge of +2, where it isn't stable, the last carriers may be the band's own, which only so small a cell holds near the defect. The size correction reaches 2.1 eV in the first supercell, so the energy at a charge of −4 is less sure. The level (+1/0) lies inside r²SCAN's own valence band, and would leave the gap if it moved with that edge to HSE06's.", "The chemical potentials rest on energies at 0 K in r²SCAN+rVV10, by our DFT code, of the elements, the host and any competing phases, each relaxed within its symmetry and searched for lower magnetic states in small cells. Those phases were picked from lists of known and predicted crystals by earlier calculations and learned potentials' estimates, so one may have been missed. Unmeasured cells that seem to be only the host with a little of the guest weren't counted.", "The formation energy depends only on the difference between the two chemical potentials, and other pairs may give the same."], "on HSE06": ["Our DFT code then relaxed the perfect cell and 16 of the defect's structures in HSE06, on the same lattice but without dispersion forces. The perfect cell's atoms moved by up to 0.02 Å, which gained 0.05 eV, and the defect's structures were given the same moves beforehand. The valence-band top and the gap of 2.44 eV are HSE06's by our DFT code for the crystal's own cell, whose atoms were relaxed likewise, but on a k-mesh and with its symmetry kept. That widened the gap by 0.07 eV.", "At each structure's end our DFT code searched for a lower electronic state, with the net spin free. The atoms were held in that search, so it can miss a state that is lower only once they have moved. At a charge of +2 the state that counts is that search's, with opposed moments and no net spin, and lies 0.30 eV below the state with no net spin from which the search began, which is part of its gain on relaxing.", "At a charge of +1 the defect was also relaxed from the structure and spin that it has in DD-RSH-CAM, which gave the state that counts, whose gain on relaxing is from there. At a charge of 0 the defect was also relaxed from the structure and spin that it has in DD-RSH-CAM, which gave no clearly lower state that it holds tightly. At a charge of −1 the defect was also relaxed from the structure and spin that it has in DD-RSH-CAM, which gave no clearly lower state that it holds tightly.", "With r²SCAN+rVV10, VASP also relaxed the states that are stable or nearly so in a larger supercell, of 96 atoms whose images lie 15.1 Å apart, and corrected them likewise. That changed their energies by −0.03 eV at +2, 0.00 eV at +1, −0.01 eV at 0, −0.01 eV at −1, −0.04 eV at −2 and +0.05 eV at −4. HSE06 wasn't run in that cell, and its energies at those charges are given the same changes. Any other charge takes the change of the nearest one that was repeated.", "As the Fermi level rises through the gap, the defect's charge goes from +1 to 0, then −1, then −2. (+1/0) lies 0.09 eV above the valence-band top and 2.35 eV below the conduction-band bottom. (0/−1) lies 0.47 eV above the valence-band top and 1.98 eV below the conduction-band bottom. (−1/−2) lies 1.20 eV above the valence-band top and 1.25 eV below the conduction-band bottom.", "Counting from the valence-band top, the study from r²SCAN+rVV10's energies, in HSE06's gap of 2.38 eV on r²SCAN's structure, has (+1/0) at 0.18 eV; (0/−1) at 0.77 eV; (−1/−2) at 1.54 eV.", "At a charge of −2, with two unpaired electrons and 77% of the atoms' spin on one Ni, it has 4 Se at 2.39 Å, where Ge had 4 Se at 2.36 Å. At a charge of −1, with three unpaired electrons and 53% of the atoms' spin on one Ni, it has 4 Se at 2.32 Å, where Ge had 4 Se at 2.36 Å. At a charge of 0, with two unpaired electrons and 58% of the atoms' spin on one Ni, it has 4 Se at 2.28 Å, where Ge had 4 Se at 2.36 Å. At a charge of +1, with one unpaired electron and 38% of the atoms' spin on one Ni, it has 4 Se at 2.36 to 2.41 Å, where Ge had 4 Se at 2.36 Å, and lies 0.7 Å off the site.", "The defect's own relaxation in HSE06 gained 0.33 eV at +2, 0.11 eV at +1, 0.03 eV at 0, 0.03 eV at −1, 0.04 eV at −2, 0.07 eV at −3 and 0.05 eV at −4.", "At a charge of −1 the defect can capture an electron from the conduction-band bottom, which frees 1.25 eV. The atoms then move, by 3.9 amu^½ Å in mass-weighted distance, and give 0.33 eV to phonons, so the emission peaks at 0.92 eV. Of that relaxation, 0.07 eV is the correction for the cell's size, mostly for the ions' polarisation beyond it. The motion and its forces are only those within the cell. By the forces that set off that motion, the phonons' mean energy is 23 meV, and so the Huang–Rhys factor is 14. That makes the band 0.21 eV wide at half its height in the cold, and 0.32 eV at 300 K. The two states' parabolas cross 0.65 eV up, which is the classical barrier to capture without light. Any error in HSE06's gap passes into these energies. Stiff modes rule the phonons' mean energy, so the Huang–Rhys factor is a lower bound. This isn't the light of a transition within Ni's own d or f shells, which wasn't calculated. This hybrid's light, as it's calculated here, wasn't checked against measurement.", "At a charge of −4 at least one starting structure didn't settle, or moved atoms too far out for this cell, and is left out. Where Ni has a partly filled d or f shell, its levels are less sure, since its starting structures and spins come from semilocal functionals, and a hybrid too can misplace such a shell. At a charge of −4 the search's last stage found a form 0.2 eV lower in PBEsol. It isn't counted, since it moved atoms too far out for this cell, may have distorted the crystal as a whole, or didn't settle in r²SCAN+rVV10, so such a state isn't ruled out, and the energy and levels at that charge may be off by as much.", "The level (+1/0) lies so near the valence-band top that the charge +1 may not be stable. HSE06 often makes so wide a gap too narrow, by a few tenths of an eV or, in the widest, by over 2 eV, so levels may lie further from one edge or both than is given, and one just inside the true gap may be missed.", "The search can miss holes that are trapped on separate anions, and the hybrid was given a further start for them only where its notes say so, on one choice of atoms. So a state with several holes may lie lower than any here, by some tenths of an eV or more, which would move or add levels on the valence band's side."], "on DD-RSH-CAM": ["Our DFT code then relaxed the perfect cell and 17 of the defect's structures in DD-RSH-CAM, on the same lattice but without dispersion forces. The perfect cell's atoms moved by up to 0.02 Å, which gained 0.07 eV, and the defect's structures were given the same moves beforehand. The valence-band top and the gap of 2.85 eV are DD-RSH-CAM's by our DFT code for the crystal's own cell, whose atoms were relaxed likewise, but on a k-mesh and with its symmetry kept. That widened the gap by 0.09 eV. DD-RSH-CAM's share of exact exchange falls from 100% at short range to 14% at long range, which is the inverse of the crystal's electronic permittivity, and is half way between at 0.4 Å.", "At each structure's end our DFT code searched for a lower electronic state, with the net spin free. The atoms were held in that search, so it can miss a state that is lower only once they have moved. For the states that count it found none more than 0.03 eV lower.", "At a charge of +2 the defect was also relaxed from the structure and spin that it has in HSE06, which gave no clearly lower state that it holds tightly. At a charge of +1 the defect was also relaxed from the structure and spin that it has in HSE06, which gave no clearly lower state that it holds tightly. At a charge of 0 the defect was also relaxed from the structure and spin that it has in HSE06, which gave no clearly lower state that it holds tightly. At a charge of −1 the defect was also relaxed from the structure and spin that it has in HSE06, which gave no clearly lower state that it holds tightly.", "With r²SCAN+rVV10, VASP also relaxed the states that are stable or nearly so in a larger supercell, of 96 atoms whose images lie 15.1 Å apart, and corrected them likewise. That changed their energies by −0.03 eV at +2, 0.00 eV at +1, −0.01 eV at 0, −0.01 eV at −1, −0.04 eV at −2 and +0.05 eV at −4. DD-RSH-CAM wasn't run in that cell, and its energies at those charges are given the same changes. Any other charge takes the change of the nearest one that was repeated.", "As the Fermi level rises through the gap, the defect's charge goes from +1 to −1, then −2. (+1/−1) lies 0.52 eV above the valence-band top and 2.33 eV below the conduction-band bottom. It takes more than one electron at once, but there the charge 0 lies 0.01 eV higher, so near that a negative U isn't shown. (−1/−2) lies 1.15 eV above the valence-band top and 1.70 eV below the conduction-band bottom.", "Counting from the valence-band top, the study from r²SCAN+rVV10's energies, in HSE06's gap of 2.4 eV, has (+1/0) at 0.18 eV; (0/−1) at 0.77 eV; (−1/−2) at 1.54 eV. That puts (+1/0) 2.19 eV, (0/−1) 1.61 eV and (−1/−2) 0.83 eV below HSE06's conduction-band bottom.", "At a charge of −2, with two unpaired electrons and 93% of the atoms' spin on one Ni, it has 4 Se at 2.45 Å, where Ge had 4 Se at 2.36 Å. At a charge of −1, with one unpaired electron and 66% of the atoms' spin on one Ni, it has 4 Se at 2.40 to 2.48 Å, where Ge had 4 Se at 2.36 Å, and lies 0.5 Å off the site. At a charge of +1, with one unpaired electron and 40% of the atoms' spin on one Ni, it has 4 Se at 2.48 Å, where Ge had 4 Se at 2.36 Å, and lies 0.7 Å off the site.", "The defect's own relaxation in DD-RSH-CAM gained 1.34 eV at +2, 1.25 eV at +1, 0.72 eV at 0, 0.53 eV at −1, 0.21 eV at −2, 0.24 eV at −3 and 0.21 eV at −4.", "At a charge of −1 the defect can capture an electron from the conduction-band bottom, which frees 1.70 eV. The atoms then move, by 5.7 amu^½ Å in mass-weighted distance, and give 0.54 eV to phonons, so the emission peaks at 1.16 eV. Of that relaxation, 0.10 eV is the correction for the cell's size, mostly for the ions' polarisation beyond it. The motion and its forces are only those within the cell. By the forces that set off that motion, the phonons' mean energy is 20 meV, and so the Huang–Rhys factor is 27. That makes the band 0.24 eV wide at half its height in the cold, and 0.40 eV at 300 K. The two states' parabolas cross 0.63 eV up, which is the classical barrier to capture without light. Any error in DD-RSH-CAM's gap passes into these energies. Stiff modes rule the phonons' mean energy, so the Huang–Rhys factor is a lower bound. This isn't the light of a transition within Ni's own d or f shells, which wasn't calculated. This hybrid's light, as it's calculated here, wasn't checked against measurement.", "At a charge of −4 at least one starting structure didn't settle, or moved atoms too far out for this cell, and is left out. Where Ni has a partly filled d or f shell, its levels are less sure, since its starting structures and spins come from semilocal functionals, and a hybrid too can misplace such a shell. At a charge of −4 the search's last stage found a form 0.2 eV lower in PBEsol. It isn't counted, since it moved atoms too far out for this cell, may have distorted the crystal as a whole, or didn't settle in r²SCAN+rVV10, so such a state isn't ruled out, and the energy and levels at that charge may be off by as much.", "The search can miss holes that are trapped on separate anions, and the hybrid was given a further start for them only where its notes say so, on one choice of atoms. So a state with several holes may lie lower than any here, by some tenths of an eV or more, which would move or add levels on the valence band's side."]}, "run_times": ["HSE06 single point, with a search for lower states, in our DFT code, 2 runs (48 atoms): 492 to 946 s each on 8 vCPUs (AMD EPYC, Intel Xeon).", "HSE06 relaxation, with a search for lower states, in our DFT code, 18 runs (48 atoms): 273 to 7,838 s each on 8 vCPUs (AMD EPYC, Intel Xeon).", "HSE06 band edges of the host in our DFT code, 2 runs (6 atoms): 10 to 18 s each on 16 vCPUs (AMD EPYC, Intel Xeon).", "HSE06 relaxation of the host's own cell in our DFT code (6 atoms): 11 s on 8 vCPUs (AMD EPYC).", "DD-RSH-CAM single point, with a search for lower states, in our DFT code, 2 runs (48 atoms): 1,505 to 1,930 s each on 8 vCPUs (Intel Xeon).", "DD-RSH-CAM relaxation, with a search for lower states, in our DFT code, 19 runs (48 atoms): 350 to 16,319 s each on 8 vCPUs (AMD EPYC, Intel Xeon).", "DD-RSH-CAM band edges of the host in our DFT code, 2 runs (6 atoms): 14 to 26 s each on 16 vCPUs (AMD EPYC, Intel Xeon).", "DD-RSH-CAM relaxation of the host's own cell in our DFT code (6 atoms): 17 s on 8 vCPUs (AMD EPYC).", "HSE06 single point of a reference in our DFT code, 2 runs (1 to 2 atoms): 18 to 94 s each on 8 vCPUs (AMD EPYC).", "r²SCAN+rVV10 single point, with a search for lower states, in our DFT code, 5 runs (48 atoms): 55 to 279 s each on 8 vCPUs (AMD EPYC, Intel Xeon).", "r²SCAN+rVV10 single point of a reference in our DFT code, 2 runs (1 to 2 atoms): 4 to 5 s each on 8 vCPUs (AMD EPYC)."]}